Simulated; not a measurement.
{"formula": "Ba4In2Te2Se5", "space_group": "P4/mbm", "property": "point defect", "of": {"defect": "Mg on In's site"}, "method": {"name": "r²SCAN+rVV10 supercell at one k-point, searched from several starting structures in PBEsol, corrected for its size, and set against HSE06's band edges", "program": "VASP 6.6.1, with our DFT code for the band edges and the permittivity, and pydefect 0.10.1 for the correction", "known_error": "Twenty-four acceptors' levels were 0.26 eV from measured ones on average, and mostly too deep, and localised holes were up to 0.8 eV too deep; formation energies were 0.5 eV off for Schottky and Frenkel pairs, nearly all in halides, and a like calculation of neutral oxygen vacancies was 0.8 eV off."}, "notes": ["Charges from +1 to −1 were calculated, in a supercell of 52 atoms whose images lie 12.2 Å apart. There, at one mean-value k-point, away from Γ, VASP relaxed ten defect structures with PBEsol, and then, with r²SCAN+rVV10, the best at each charge that the defect held. A relaxation stops, often at its first step in the second functional, once it is predicted to gain under 4 meV more in the first or 8 meV in the second, and that gain is counted. One that runs out of steps may have up to 50 meV left. The size correction (after Kumagai and Oba) uses a static permittivity of 13.3 to 14.2 by axis.", "The remaining notes are on the crystal's structure and ground state.", "The gap in r²SCAN+rVV10 is typically 20 to 30% too narrow, by our tests.", "With spin–orbit coupling a gap in r²SCAN+rVV10 is usually too narrow, so it needn't be nearer the real one than the gap without."], "caution": "Some of these results are doubtful; see the notes after them.", "structure": {"cell": {"a": 8.605, "c": 11.338}, "sites": [["Ba", "4e", 0, 0, 0.2867], ["Ba", "4g", 0.155, 0.655, 0], ["In", "4f", 0, 0.5, 0.345], ["Te", "4h", 0.1815, 0.6815, 0.5], ["Se", "2a", 0, 0, 0], ["Se", "8k", 0.3408, 0.8408, 0.1977]], "relaxed_in": "r²SCAN+rVV10", "starting_structure": "a calculated one from the Materials Project"}, "values": {"host_band_gap_eV": 2.67, "stable_charges": [0, -1], "further_charges_may_be_stable": true, "transition_levels": [{"charges": "0/-1", "above_valence_band_eV": 0.41, "below_conduction_band_eV": 2.26, "kind": "hole localised at the defect"}], "formation_energy_with_fermi_level_at_valence_band_top_eV": {"+1": 1.12, "0": 0.87, "-1": 1.28}, "formation_energy_with_fermi_level_in_mid_gap_eV": -0.05, "growth_for_these_energies": {"favours_the_defect": "most", "chemical_potentials_from_elements_at_0_K_eV": {"Mg": -2.29, "In": -1.19}, "in_equilibrium_with": ["solid BaTe₂ from the Materials Project", "solid MgSe from the Materials Project", "solid Ba₂MgSe₃ (structure by analogy)"]}, "unpaired_electrons": {"0": 1, "-1": 0}, "capture_of_a_carrier": {"charge_before": 0, "captures": "electron", "zero_phonon_line_eV": 2.26, "relaxation_energy_eV": 0.46, "mean_phonon_energy_meV": 15, "huang_rhys_factor": 29.5, "classical_barrier_to_nonradiative_capture_eV": 1.78, "emission_peak_if_radiative_eV": 1.8, "emission_width_at_300_K_eV": 0.37}}, "ground_state": {"method": "r²SCAN+rVV10", "program": "our DFT code", "energy_above_hull_meV_per_atom": 0, "magnetic_order": "none"}, "notes_on_the_results": {"notes": ["Aligned by the mean electrostatic potential, HSE06's valence-band top lies 0.30 eV below r²SCAN+rVV10's, and its conduction-band bottom 0.19 eV above r²SCAN+rVV10's, whose gap is 2.17 eV with the supercell's settings. These values leave out spin–orbit coupling, which narrows the ground state's gap by 0.14 eV. Unless it is said below, a deep level stays put while those edges move, so its depth changes by that edge's shift.", "At the level (0/−1) the hole is localised on a single Se (one with 6 Ba neighbours). Its energy is taken from the orbital that it empties, in the distorted cell with that orbital filled, since r²SCAN would spread it out, and moves with the valence-band top from r²SCAN to HSE06. It isn't known whether the defect can turn positive, since no starting structure put a second hole into the first one's distortion.", "At a charge of −1, it has 2 Se at 2.51 Å and 2 Te at 2.84 Å, where In had 2 Se at 2.56 Å and 2 Te at 2.82 Å. At a charge of 0 the defect has the localised hole. 48% of its orbital is on one Se, with 18% on another Se nearby. The first Se's 6 bonds to Ba, of 3.24 to 3.28 Å, lengthen by between 0.02 and 0.17 Å.", "At a charge of +1 it or the atoms near it can rearrange, but the best such structure that was found misses being stable by 0.25 eV where it comes nearest: it has 2 Se at 2.54 Å, 2 Te at 2.70 Å and 1 In at 3.09 Å, where In had 2 Se at 2.56 Å and 2 Te at 2.82 Å, and lies 0.5 Å off the site, and 2 Se atoms have moved 0.7 Å off their sites, and two Se have formed a bond of 2.48 Å.", "At a charge of 0 the defect can capture an electron from the conduction-band bottom, which frees 2.26 eV. The atoms then move, by 4.6 amu^½ Å in mass-weighted distance, and give 0.46 eV to phonons, so the emission peaks at 1.80 eV. Of that relaxation, 0.15 eV is the correction for the cell's size, mostly for the ions' polarisation beyond it. The motion and its forces are only those within the cell. By the forces that set off that motion, the phonons' mean energy is 15 meV, and so the Huang–Rhys factor is 30. That makes the band 0.20 eV wide at half its height in the cold, and 0.37 eV at 300 K. The two states' parabolas cross 1.8 eV up, which is the classical barrier to capture without light. Any error in HSE06's gap passes into these energies. Stiff modes rule the phonons' mean energy, so the Huang–Rhys factor is a lower bound. The electron is taken from its band's edge, though by this method it first traps itself in this crystal, by perhaps 0.26 eV, which would lower the zero-phonon line by as much. In our tests in GaN, this method's emission peaks were 0.15 to 0.9 eV too low.", "With the Fermi level less than 1.39 eV below the conduction-band bottom its energy is below zero, so it would form until it had pushed the Fermi level back.", "Only the nearest neighbours are listed, so longer bonds may be left out. HSE06 often makes so wide a gap too narrow, by a few tenths of an eV or, in the widest, by over 2 eV, so levels may lie further from one edge or both than is given, and one just inside the true gap may be missed. The edges' error also passes into the formation energies of charged states, and of those with a shallow or localised carrier.", "The remaining notes are on the crystal's structure and ground state.", "The ground state's band edges weren't searched for again with spin–orbit coupling, so its gap with that may be too wide."]}, "run_times": {"this_property": ["Our DFT code, r²SCAN single point, 2 runs (26 atoms): 15 s (18 k-points) and 37 s (54 k-points) on 4 vCPUs (Intel Xeon 6975P-C).", "Our DFT code, r²SCAN single point with band energies, 3 runs (26 atoms, 18 k-points): from 27 s (bands at 4 k-points) to 97 s (bands at 16 k-points) on 4 vCPUs, summing to 2.8 min.", "Our DFT code, r²SCAN single point with band energies (26 atoms, 18 k-points, bands at 25 k-points): 4 s on one H100 GPU.", "Our DFT code, HSE06 single point with band energies (26 atoms, 18 k-points, bands at 3 k-points): 3.9 min on 32 vCPUs (AMD EPYC).", "Our DFT code, r²SCAN single point with band energies (26 atoms, 32 k-points, bands at 4 k-points): 33 s on 4 vCPUs (Intel Xeon 6975P-C).", "Our DFT code, r²SCAN DFPT Γ-point phonons, permittivity and Born charges with their ground state (26 atoms, 36 k-points, further k-points of its own for the field's response): 2.1 min on 16 vCPUs (AMD EPYC).", "pydefect, finite-size charge corrections, 17 runs: 2 to 3 s each on 4 vCPUs (Intel Xeon), summing to 35 s.", "Its runs, timed or not, include those on the perfect crystal, and any on an element, but not those behind its hull of competing phases."]}}